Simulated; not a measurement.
{"formula": "Sr2YbCu2O4Cl2", "space_group": "I4/mmm", "property": "magnetic ground state among collinear orders", "method": {"name": "r²SCAN+U (U = 3 eV on Cu)", "program": "dft", "known_error": "It can choose the wrong order, or give one to a crystal that really has none, and on three antiferromagnets of divalent Cu in our tests, r²SCAN with a U made the strongest coupling 1.3 to 1.9 times the measured one."}, "notes": ["The moments are spins alone, and a site's is that within a sphere whose radius is about 0.4 of its atom's shortest bond.", "The values with spin–orbit coupling rest on a further run, with no atom moved and the spins started along c. All the others leave it out.", "r²SCAN binds trivalent Yb too weakly, by about 0.6 eV for each Yb atom beyond its usual error, and divalent YbCl₂ by 0.4, in our tests against measurement. It also puts Yb's filled 4f levels too high, which narrows the gap of a compound of divalent Yb or closes it."], "caution": "Some of these results are doubtful; see the notes after them.", "structure": {"cell": {"a": 3.944, "c": 21.885}, "sites": [["Sr", "4e", 0, 0, 0.1471], ["Yb", "2a", 0, 0, 0], ["Cu", "4e", 0, 0, 0.4349], ["O", "8g", 0, 0.5, 0.0674], ["Cl", "4e", 0, 0, 0.2988]], "relaxed_in": "r²SCAN+U (U = 3 eV on Cu)", "starting_structure": "a calculated one from the Open Quantum Materials Database"}, "values": {"magnetic_order": "antiferromagnetic", "kind_of_order_is_decided_in_this_method": true, "net_moment_μB_per_formula_unit": 0.0, "site_moments_μB": {"Yb": [0.64, -0.64], "Cu": [0.34, -0.34], "O": [0.08, -0.08, 0.0]}, "with_spin_orbit": {"sizes_of_spin_moments_μB": {"Yb": 0.59, "Cu": 0.32}}, "without_it_on_the_same_k_points": {"sizes_of_spin_moments_μB": {"Yb": 0.66, "Cu": 0.33}}, "list_of_orders": [{"order": "the ground state's order (spins opposed in all of the Cu–Cu pairs at 2.84 Å and half at 3.94 Å)", "energy_meV_per_magnetic_atom": -21}, {"order": "spins opposed in none of the Cu–Cu pairs at 2.84 Å and half at 3.94 Å", "energy_meV_per_magnetic_atom": -20}, {"order": "spins opposed in all of the Cu–Cu pairs at 2.84 Å and all at 3.94 Å", "energy_meV_per_magnetic_atom": -7.3}, {"order": "spins opposed in none of the Cu–Cu pairs at 2.84 Å and all at 3.94 Å", "energy_meV_per_magnetic_atom": -7.1}, {"order": "parallel spins (no moment on Cu)", "energy_meV_per_magnetic_atom": 0}]}, "ground_state": {"method": "r²SCAN+U", "program": "dft", "energy_above_hull_meV_per_atom": 75}, "notes_on_the_results": {"notes": ["By their coarse meshes of k-points, the list's energies can be several meV off.", "Cu spins are opposed in all of the Cu–Cu pairs at 2.85 Å and in half at 3.94 Å. Yb spins are opposed in half of the Yb–Yb pairs at 3.94 Å and in all at 5.58 Å. The pairs of Cu spins that O bridges at over 140° are Cu–O–Cu at 3.94 Å (177°), half opposed.", "This is the lowest state found from 14 collinear starts. The list's distances and energies, per Yb or Cu atom, are from rougher runs with fewer k-points, on the structure relaxed from parallel spins. With the two compared states relaxed and with the full k-points, this state lies 20 meV per Yb or Cu atom below parallel spins. The list leaves out further states, from 0.0 up.", "The electrons with a U may settle in several states, and this is the lowest that a search found in this cell.", "The crystal comes out as a metal with its U, which suits insulators: a U favours moments, and an order of charges or orbitals that would open a gap can be missed."]}}